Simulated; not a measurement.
{"formula": "NiCu", "space_group": "P4/mmm", "property": "core-level shift in X-ray photoemission", "of": {"line": "Cu 2p", "reference": "copper, in space group 225"}, "method": {"name": "r²SCAN without spin–orbit coupling, with a core electron lifted to the Fermi level on one atom in a supercell of 64 atoms, and the valence electrons relaxed (ΔSCF). Our own script subtracts the reference crystal's result", "program": "VASP 6.6.1", "known_error": "Our only tests on magnets were ten lines of Fe, Co, Ni, NiO, Co₃Sn₂S₂, CuBi₂O₄ and VN (to which r²SCAN gives moments), of which divalent Cu's lay 1.5 eV below the measured one, and the others from 0.7 below to 0.4 above, while in ionic oxides without moments most lines were about 1 eV too high."}, "notes": ["A positive shift is a higher binding energy than the reference's. The initial-state part is from the level's depth in the ground state, and the screening part is positive where the hole is screened less well than in the reference. Satellites, vibrations and surfaces are left out.", "The level's depth is from the crystal's own cell, and the screening part from two runs of the supercell with the same settings, with the hole and without. There the hole's atom is a species of its own, and the others may have softer PAW files.", "The reference was calculated at its measured structure."], "caution": "The crystal's structure or ground state is in some doubt; see the notes after the results.", "values": {"binding_energy_from_the_fermi_level_eV": 932.48, "binding_energy_shift_eV": -0.22, "initial_state_part_eV": 0.04, "screening_part_eV": -0.26, "counted_from": "the Fermi level", "reference_counted_from": "the Fermi level"}, "structure": {"cell": {"a": 2.484, "c": 3.531}, "sites": [["Ni", "1a", 0, 0, 0], ["Cu", "1d", 0.5, 0.5, 0.5]], "relaxed_in": "r²SCAN", "starting_structure": "an ordered model of a disordered alloy, made by putting other elements into a structure from the Materials Project or the Crystallography Open Database and relaxing it with the learned potential PET-OMat"}, "ground_state": {"method": "r²SCAN", "program": "our DFT code", "energy_above_hull_meV_per_atom": 80, "magnetic_order": "ferromagnetic"}, "notes_on_the_results": {"notes": ["The spins were started in the crystal's ferromagnetic order. The reference, copper, is calculated with no moments allowed, so any shift includes what the moments themselves do.", "The remaining notes are on the crystal's structure and ground state.", "Another structure of this formula, one from the Materials Project in space group R-3m, lies 41 meV per atom below the crystal.", "DFT often gives a metal weak moments that the real one lacks, so this one's may not be real."]}, "run_times": {"this_property": ["VASP, r²SCAN ground state with its core levels, 2 runs: 18 s (1 atom, 26×26×26 k-mesh) and 87 s (2 atoms, 9,386 k-points, spin-polarised) on 16 vCPUs (AMD EPYC).", "VASP, r²SCAN ΔSCF core-level binding energy from a ground state and a core-hole run, 2 runs: 3.9 min (27 atoms, 4×4×4 k-mesh) and 85 min (64 atoms, 75 k-points, spin-polarised) on 16 vCPUs (AMD EPYC).", "Together these used 24 vCPU-hours.", "Its runs, timed or not, include those on its reference."]}}